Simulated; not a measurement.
{"property": "XPS core-level shifts at a defect", "host": "wurtzite GaN", "formula": "GaN", "space_group": "P6_3mc", "defect": "Ag on a site of Ga", "symbol": "Ag_Ga(-2)", "charge": -2, "series": ["Core-level shifts of the host's atoms around a guest on a site of Ga in wurtzite GaN"], "method": "Every value is calculated by DFT, and not measured, in the plane-wave PAW program VASP 6.6.1. The cell has 156 sites, on a lattice from r²SCAN in our DFT code, with one mean-value k-point, a cutoff of 410 eV, a finer grid for the density than usual and the PAW files Ag, Ga_d_GW and N. The start is the lowest state of this charge in an earlier search of many sites, shapes and spins, in r²SCAN and HSE06. Its relaxation is in the meta-GGA r²SCAN, as a closed shell. That state's bonds, charges and core levels are used to choose at most three atoms, within 5.5 Å of the defect. On that structure, r²SCAN, the screened hybrid HSE06 and the GGA PBEsol give each one's binding energy as the difference of two total energies (ΔSCF), without and with a whole core hole. Its electron leaves the cell, the valence electrons relax, and the atoms and the other core electrons are held. The hole has no spin, and there is no spin–orbit coupling. Such an energy holds a constant of the PAW file, so only its shift is given, from a reference in the same supercell. Our own code aligns each cell with the perfect one by its far atoms' core levels, and takes out the potential of a charged defect's images, as Kumagai and Oba's point charges (Phys. Rev. B 89, 195205) in the crystal's calculated static permittivity. Bader charges are from critic2, with the smooth valence density summed in the whole density's basins, so they can differ from all-electron ones. The warm-ups start from neutral atoms' density, which in a charged cell draws a harmless warning from VASP's mixer (BRMIX).", "definitions": "A positive shift is to a higher binding energy. It's that between two peaks of one sample, with one Fermi level, in the limit of few defects. A defect that moves the Fermi level also moves all the peaks together, which isn't counted. A charged defect's own potential is counted, with no screening by free carriers or by a nearby defect of the other sign. The initial-state part is from the Kohn–Sham core level in the ground state, and the screening part is the rest, which is negative where the electrons screen the hole better than at the reference. The final state is the one that an SCF with a closed shell reached, and there are no satellites, widths or intensities. Few atoms lie beside a dilute defect, so a shift doesn't show that its peak could be seen. A small v is a vacancy.", "lab_check": "This method missed its lab check, whose mark was a mean miss of 25%. On 36 shifts of a host's atom with one or two known bonds changed, r²SCAN's mean miss was 0.63 eV, or 56% of the measured shifts' mean size (59% in HSE06 and 52% in PBEsol). Of the 34 that were measured at 0.3 eV or more, it gave 33 the right sign and 1 almost no shift, but it gave the smaller shift of Si–H in silicon the wrong sign. All are lines of O, C, Si, Ge or As, so no metal's line was checked, and none was measured at a lone defect in a bulk crystal. They are of the same bond at a surface, at an interface or in a film, where its strain, screening and charge differ. Our shift was too large in 13 of the 14 where our defect was charged (mostly O–H), and too small in 15 of the 22 where it was neutral. On 6 shifts between two forms of a guest, mostly in heavily doped or implanted samples, r²SCAN's mean miss was 2.55 eV (89%), with every sign right. Most of that miss is from two shifts in SiO₂ between forms of opposite charge, which it made about 2.5 times too large.", "known_error": "In our tests in r²SCAN, a cell about twice as large moved 35 shifts at 16 charged defects by a mean 0.02 eV (1.5% of their mean size) and at most 0.08, and 12 shifts at 6 neutral ones by a mean 0.04 eV (6%) and at most 0.15, at a deep defect in silicon. A cutoff of 600 eV with harder PAW files for the light elements moved 20 shifts by a mean 0.01 eV (0.7%). Like atoms' core levels in the perfect cells differ by up to 0.04 eV, and mostly by under 0.01, so a shift of under 0.1 eV means little. Searching 47 defects again, with three times the random moves, found a state that was over 0.1 eV lower at 5 of their 154 stable charges (3%), all in oxides.", "notes": ["Ag's own line isn't given, as this defect is the reference for Ag's other forms in this crystal."], "lines": [{"line": "N 1s", "atom": "N4", "which": "the N whose bonds the defect changes most, or one of several such, which is on or near a site of its own, 2.3 Å from the nearest part of the defect", "neighbours_in_r²SCAN": "3 Ga at 1.86 to 1.87 Å and 1 Ag at 2.26 Å", "Bader_charge_in_r²SCAN_e": -1.58, "against": "the line of N in the perfect crystal", "shift_eV": {"r²SCAN": -1.74, "HSE06": -1.78, "PBEsol": -1.66}, "agreement_between_methods": "The three methods agree on the sign. They span 0.12 eV, or 7% of their mean size.", "parts_in_r²SCAN_eV": {"initial_state": -1.7, "screening": -0.04}, "alignment_and_images_included_in_r²SCAN_eV": -0.61, "reference_sites_in_r²SCAN": [{"neighbours": "4 Ga at 1.95 Å", "Bader_charge_e": -1.61}]}, {"line": "Ga 2p", "atom": "Ga10", "which": "of the Ga at and around the defect, the one with the largest initial-state shift, which is on or near a site of its own, 3.2 Å from the nearest part of the defect", "neighbours_in_r²SCAN": "4 N at 1.86 to 1.97 Å", "Bader_charge_in_r²SCAN_e": 1.62, "against": "the line of Ga in the perfect crystal", "shift_eV": {"r²SCAN": -0.97, "HSE06": -0.99, "PBEsol": -0.95}, "agreement_between_methods": "The three methods agree on the sign. They span 0.04 eV, or 4% of their mean size.", "parts_in_r²SCAN_eV": {"initial_state": -0.95, "screening": -0.02}, "alignment_and_images_included_in_r²SCAN_eV": -0.59, "reference_sites_in_r²SCAN": [{"neighbours": "4 N at 1.95 Å", "Bader_charge_e": 1.61}]}], "structure_in_r²SCAN": {"shape": "One Ag lies on a 4-fold site of Ga, with 4 N at 2.23 to 2.26 Å.", "largest_force_eV_per_Å": 0.03, "nearest_and_most_shifted_atoms": {"columns": "atom, x, y and z (Å from the defect's middle), Bader charge (e), and initial-state shift (eV; Ga 2p and N 1s) from its own site in the perfect crystal, or for one of the defect's own atoms from its reference", "rows": ["Ag1 0.000 0.000 0.000 +0.39 –", "N2 -0.001 -0.008 2.227 -1.58 -1.60", "N3 0.007 2.108 -0.805 -1.58 -1.70", "N4 -1.825 -1.057 -0.807 -1.58 -1.70", "N5 1.830 -1.058 -0.803 -1.58 -1.70", "Ga6 0.001 1.834 2.549 +1.62 -0.90", "Ga7 1.596 -0.927 2.549 +1.62 -0.90", "Ga8 -1.596 -0.927 2.551 +1.62 -0.89", "Ga9 -1.580 2.757 -0.071 +1.62 -0.94", "Ga10 1.591 2.757 -0.066 +1.62 -0.95", "Ga11 -3.188 -0.018 -0.072 +1.61 -0.94", "Ga12 -1.602 -2.756 -0.072 +1.62 -0.95", "Ga13 1.606 -2.758 -0.070 +1.62 -0.95", "Ga14 3.192 -0.018 -0.069 +1.62 -0.94", "Ga15 0.004 1.846 -2.656 +1.62 -0.94", "Ga16 1.606 -0.930 -2.655 +1.62 -0.94"]}, "primitive_cell_Å": ["3.1839 0.0000 0.0000", "-1.5920 2.7574 0.0000", "0.0000 0.0000 5.1846"], "supercell_matrix": [[3, -1, 1], [-2, -3, 2], [1, -2, -2]], "nearest_image_Å": 12.6}, "run_times": ["r²SCAN relaxation in VASP, with core levels and a triplet's single point (156 atoms): 1,655 s on 16 vCPUs (AMD EPYC).", "r²SCAN relaxation of the perfect cell in VASP, with core levels (156 atoms): 701 s on 16 vCPUs (AMD EPYC).", "r²SCAN single point in VASP, and its Bader charges in critic2, 2 runs (156 atoms): 605 to 803 s each on 16 vCPUs (AMD EPYC).", "r²SCAN single points without a core hole and with each, in VASP, from a semilocal warm-up, 3 runs (156 atoms): 970 to 1,415 s each on 16 vCPUs (AMD EPYC).", "HSE06 single point without a core hole, in VASP, from a semilocal warm-up, 2 runs (156 atoms): 2,700 to 3,015 s each on 16 vCPUs (AMD EPYC, Intel Xeon).", "HSE06 single point with a core hole, in VASP, from a semilocal warm-up, 4 runs (156 atoms): 1,786 to 2,575 s each on 16 vCPUs (AMD EPYC, Intel Xeon).", "PBEsol single points without a core hole and with each, in VASP, from a semilocal warm-up, 3 runs (156 atoms): 486 to 920 s each on 16 vCPUs (AMD EPYC).", "PBEsol single point without a core hole, in VASP, from a semilocal warm-up (156 atoms): 181 s on 16 vCPUs (Intel Xeon)."]}